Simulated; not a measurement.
{"material": "amorphous Zr₄₅Cu₃₆P₁₉", "family": "amorphous metals", "design": {"base": "Zr", "second": "P", "second_percent": 19, "third": "Cu", "third_percent": 36, "fourth": null, "fourth_percent": 0}, "nominal_atomic_percent": {"Cu": 36.0, "P": 19.0, "Zr": 45.0}, "method": "The learned potential PET-MAD-S 1.6 cooled 6 melts of about 100 atoms (starting temperature 2300 to 2600 K) at 25 to 28 K/ps, with its pressure corrected to DFT's, to 45% of their starting temperature, and then to 300 K in a few ps. r²SCAN then relaxed each glass's atoms and volume at 0 K. So fast a quench leaves more disorder than a real glass has, and the composition may really crystallise or unmix. VASP then calculated the cells in r²SCAN at one k-point, without spin. A cell counts as relaxed if no force is over 0.15 eV/Å. For the moduli, our DFT code relaxed the atoms of each cell further, to a tolerance of 0.01 eV/Å, in r²SCAN at one k-point, at VASP's volume and with spin treated as in VASP. In the cells that gave moduli, no atom moved by more than 0.06 Å. Our DFT code then relaxed the atoms again under each of six strains, at ±1%. A cell gives no moduli if an atom then moves by over 0.15 Å. The cells that stay elastic may be stiffer than the others. One k-point is coarse for a metal, so a finer mesh could move the moduli either way. The moduli are Voigt's averages, an upper bound. Neighbours are counted within the mean of their solid-angle shells (but within 0.4 Å of the sum of their covalent radii for a pair of B or P with B, Si, P or Ge), and their means are over the atoms. The mean bond length averages each kind of bond's median. In the list of neighbours alone, the pairs of Zr with any metal are instead counted up to the first minimum in each pair's radial distribution function, pooled over our metallic glasses: 3.82 Å for Cu–Zr and 4.18 Å for Zr–Zr. Those minima are broad, and cutoffs that were 0.1 Å shorter would lower the count around Zr by 2%. The longest of those pairs needn't touch. The solid-angle shells leave out a large atom's furthest neighbours, so the mean coordination number is under this list's average of 12.9, and the mean bond length is shorter than it would be over this list's pairs. Counts up to those minima weren't in the check against measurements. The formation energy is from the elements' crystals and molecules, whose runs had their own cutoff and k-meshes, with no correction.", "check_against_measurements": {"summary": "Against measurements on amorphous metals, this method's mean error, and its root-mean-square error in a change, were: density 3% high and 9% (31 cases); Young's modulus 9% low and 17% (58 cases, and 2 with no value). Over amorphous materials of all sorts, they were 1% high and 2% for 50 bond lengths, and 1% high and 13% for 53 coordination numbers. No formation energy or thermal conductivity was compared. Magnetisations were compared almost only for alloys rich in Fe, Co and Ni. The spins start parallel, so a dilute alloy can keep a moment here and really be no ferromagnet, as Co₄₅Y₅₅ did, with 0.12 T. Moduli for which DFT relaxed the atoms under strain, as here, weren't compared with measurements. In those that were, a learned potential proposed how the atoms shift, which relaxes them less fully, and so gives stiffer values. So this record's method is probably further below measured moduli, on average, than that comparison shows.", "properties": {"density": {"bar": "missed, with an error in a change of 9%, against a bar of 5.5% and 80% for predicting no change", "least_change_taken_as_resolved": "10%"}, "Young's modulus": {"bar": "unchecked", "least_change_taken_as_resolved": "22%"}}}, "density_g_per_cm3": {"mean": 6.816, "standard_error": 0.012, "cells": 6}, "youngs_modulus_gpa": {"mean": 93.433, "standard_error": 2.508, "cells": 4}, "mean_coordination": {"mean": 11.477, "standard_error": 0.056, "cells": 6}, "mean_bond_length_angstrom": {"mean": 2.868, "standard_error": 0.004, "cells": 6}, "formation_energy_ev_per_atom": {"mean": -0.545, "standard_error": 0.005, "cells": 6}, "reuss_lower_bound_on_youngs_modulus_gpa": 80.156, "neighbours": {"Cu": {"Cu": {"number": 4.13, "median_distance_angstrom": 2.549}, "P": {"number": 1.009, "median_distance_angstrom": 2.583}, "Zr": {"number": 6.125, "median_distance_angstrom": 2.869}}, "P": {"Cu": {"number": 1.912, "median_distance_angstrom": 2.583}, "Zr": {"number": 6.719, "median_distance_angstrom": 2.698}}, "Zr": {"Cu": {"number": 4.9, "median_distance_angstrom": 2.869}, "P": {"number": 2.837, "median_distance_angstrom": 2.698}, "Zr": {"number": 8.185, "median_distance_angstrom": 3.429}}}, "notes_on_the_results": {"remarks": ["Cell 4 gave no elastic constants. An atom moved by over 0.15 Å under a strain of 1%, which doesn't count as elastic.", "Cell 5 gave no elastic constants. An atom moved by over 0.15 Å under a strain of 1%, which doesn't count as elastic."]}, "run_times": ["tight r²SCAN relaxation in our DFT code, 6 runs (98 to 102 atoms): 26 to 215 s each on 16 vCPUs (AMD EPYC, Intel Xeon).", "r²SCAN relaxations in our DFT code at a strain of each sign, 28 runs (98 to 102 atoms): 52 to 234 s each on 16 vCPUs (AMD EPYC, Intel Xeon)."]}